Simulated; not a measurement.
{"formula": "Y5RhIr4", "space_group": "P4/mmm", "property": "plasma frequency and Fermi velocity", "method": {"name": "r²SCAN", "program": "The DFT code and BoltzTraP2 26.3.1", "known_error": "In our tests on 28 metals, its plasma frequencies missed the measured ones by 13% in the median and were mostly too high, most of all in the magnets Fe and FeSn, at 1.7 and 2.6 times the measured."}, "notes": ["BoltzTraP2 interpolated the bands from 1010 irreducible k-points. The sums over the Fermi surface are at 300 K, without spin–orbit coupling. The plasma frequency is Drude's, unscreened. All electrons are taken to have one mean free path λ, which isn't calculated. Correlations that make electrons heavier are left out.", "These are the figures of the magnetic order that is given, and can change much with that order."], "caution": "The crystal's structure or ground state is in some doubt; see the notes after the results.", "structure": {"cell": {"a": 3.432, "c": 16.941}, "sites": [["Y", "1a", 0, 0, 0], ["Y", "2g", 0, 0, 0.2001], ["Y", "2g", 0, 0, 0.3996], ["Rh", "1d", 0.5, 0.5, 0.5], ["Ir", "2h", 0.5, 0.5, 0.1001], ["Ir", "2h", 0.5, 0.5, 0.3012]], "relaxed_in": "r²SCAN", "starting_structure": "a calculated one from the Alexandria database"}, "values": {"plasma_frequency_eV": 3.21, "rms_fermi_velocity_1e5_m_per_s": 5.66, "resistivity_times_mean_free_path_1e-16_ohm_m2": 31.0, "lowest_plasma_frequency_eV": 2.81, "highest_plasma_frequency_eV": 3.9, "resistivity_times_mean_free_path_along_best_axis_1e-16_ohm_m2": 22.2, "resistivity_times_mean_free_path_along_worst_axis_1e-16_ohm_m2": 38.8}, "ground_state": {"method": "r²SCAN", "program": "dft", "energy_above_hull_meV_per_atom": 6, "magnetic_order": "antiferromagnetic", "kind_of_order_is_decided_in_this_method": false}, "notes_on_the_results": {"notes": ["The plasma frequency is 2.81 eV in the ab plane and 3.90 along c, with a root mean square of 3.21. On their own k-mesh, these sums have 0.25 states per eV and atom at the Fermi level.", "The resistivity times λ is 38.8 × 10⁻¹⁶ Ω m² in the ab plane and 22.2 along c, with a harmonic mean of 31.0.", "The remaining notes are on the crystal's structure and ground state.", "The magnetic order is undecided, since the lowest states are too close to rank with confidence. DFT often gives a metal weak moments that the real one lacks, so this one's may not be real.", "The ground state leaves out spin–orbit coupling, which would change its few states at the Fermi level."]}, "run_times": {"this_property": ["r²SCAN single point with band energies, 17 runs (20 atoms, 200 k-points, spin-polarised): from 49 s (bands at 210 k-points) to 2.4 min (bands at 160 k-points) on 16 vCPUs, summing to 25 min.", "BoltzTraP2, band interpolation and Boltzmann transport, 5 runs (20 atoms): from 12 s (48 bands, 36 irreducible k-points) to 36 s (50 bands, 1,010 irreducible k-points) on 4 vCPUs (Intel Xeon), summing to 2.2 min.", "Together these used 6.9 vCPU-hours."]}}